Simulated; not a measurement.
{"formula": "Ba4Nb14O23", "space_group": "Cmmm", "property": "electron–phonon coupling and superconductivity", "method": {"name": "Harmonic phonons and their coupling to the electrons by linear response in PBEsol, without spin–orbit coupling, and then the isotropic Eliashberg equations, with an assumed μ* of 0.13, the conventional value (arXiv:cond-mat/9604124), which we take at the phonons' root mean square energy", "program": "dft", "known_error": "In our tests on 33 superconductors, which were without spin–orbit coupling, it missed the measured transition temperatures by a factor of about two on average, and 19 values of λ that are inferred from experiment by a factor of 1.4."}, "notes": ["The mesh of phonons stands for a supercell 12 Å wide. The electrons' smearing of 0.4 eV, with which the phonons were calculated, can hide a weak charge-density wave. For the sums over the Fermi surface, the phonons and their coupling were interpolated onto a much denser mesh.", "The anisotropic transition temperature is from equations that let the gap vary over the Fermi surface, and follow the density of states away from the Fermi level.", "A transition temperature of zero means that none was found down to 0.1 K.", "It's in PBEsol since the DFT code's linear response in r²SCAN, as we've set it up, could have outlasted the time that we give a run."], "caution": "Some of these results are doubtful; see the notes after them.", "values": {"electron_phonon_coupling_lambda": 0.33, "lambda_by_the_element_that_moves": {"Ba": 0.03, "Nb": 0.18, "O": 0.12}, "three_lowest_branches_share_of_lambda_percent": 5, "most_strongly_coupled_share_of_the_zone_that_gives_half_of_lambda_percent": 38, "superconducting_temperature_K": 0.0, "superconducting_temperature_at_other_mu_star_K": {"0.10": 0.3, "0.16": 0}, "superconducting_temperature_anisotropic_K": 0.21, "sommerfeld_coefficient_with_phonon_enhancement_mJ_per_K2_per_mol_of_formula_units": 22, "states_of_both_spins_at_fermi_level_per_eV_per_atom": 0.17, "plasma_energy_eV": 2.2, "root_mean_square_fermi_speed_1e6_m_per_s": 0.37, "coupling_weighted_logarithmic_mean_phonon_energy_meV": 26, "coupling_weighted_root_mean_square_phonon_energy_meV": 34, "lambda_times_mean_square_phonon_energy_meV2": 390, "phonon_energy_below_which_half_of_lambda_lies_meV": 27, "highest_phonon_energy_meV": 87}, "structure": {"cell": {"a": 12.471, "b": 20.834, "c": 4.154}, "sites": [["Ba", "8p", 0.1692, 0.3981, 0], ["Nb", "2a", 0, 0, 0], ["Nb", "2c", 0.5, 0, 0.5], ["Nb", "4h", 0.1632, 0, 0.5], ["Nb", "4i", 0, 0.2034, 0], ["Nb", "4j", 0, 0.099, 0.5], ["Nb", "4j", 0, 0.2975, 0.5], ["Nb", "8q", 0.1597, 0.201, 0.5], ["O", "2b", 0.5, 0, 0], ["O", "4g", 0.1706, 0, 0], ["O", "4h", 0.339, 0, 0.5], ["O", "4i", 0, 0.1002, 0], ["O", "4i", 0, 0.3039, 0], ["O", "4j", 0, 0.4045, 0.5], ["O", "8p", 0.1668, 0.1962, 0], ["O", "8q", 0.1665, 0.3013, 0.5], ["O", "8q", 0.1699, 0.0996, 0.5]], "relaxed_in": "r²SCAN", "starting_structure": "a measured one from the Crystallography Open Database"}, "ground_state": {"method": "r²SCAN", "program": "dft", "energy_above_hull_meV_per_atom": 0, "magnetic_order": "none"}, "notes_on_the_results": {"notes": ["The values aren't for the structure given, but for the one to which it relaxes again in PBEsol, where its volume is 2.1% smaller.", "The density of states is averaged over much less than 0.1 eV, and a mean over that range differs from it.", "With an eighth of the points on the mesh for the Fermi surface, λ comes out within 1%. The full mesh's density of states is within 3% of the converged one. The phonons' own mesh wasn't refined. The phonons were calculated directly at none of the wavevectors that would double the primitive cell, so an instability there could be missed."]}, "run_times": {"this_property": ["PBEsol single point (41 atoms, 24 k-points): 13 s on 4 vCPUs (AMD EPYC).", "PBEsol single point (41 atoms, 160 k-points): 26 s on 16 vCPUs (AMD EPYC).", "PBEsol relaxation (41 atoms, 81 k-points, 8 steps): 29 s on 16 vCPUs (AMD EPYC).", "PBEsol DFPT electron–phonon coupling with its ground state, Boltzmann resistivity and Eliashberg equations (41 atoms, 81 k-points, 3-point q-mesh, 1,536-point fine k- and q-mesh): 2.0 h on 60 vCPUs (Intel Xeon).", "Together these used 119 vCPU-hours."]}}